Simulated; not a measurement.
{"film": "amorphous In–Ga–Zn oxide (In:Ga:Zn = 5:1:6)", "defect": "one added H", "series": "Added H atoms in amorphous In–Ga–Zn oxide (In:Ga:Zn = 5:1:6), from site to site", "method": "Plane-wave PAW DFT in our DFT code, at the one k-point (¼, ¼, ¼) and at the film's own fixed lattice. r²SCAN found the structures, with the middle of a smooth cutoff at 330 eV in the searches and then at 540 eV. HSE06, DD-PBE0 and HISS are single points at those structures, at 510 eV. DD-PBE0 has 1/ε∞ = 0.256 of exact exchange, by the film's calculated ε∞, and HISS is a double range-separated hybrid. An even number of electrons was relaxed without spin, and then tested for a lower magnetic state in r²SCAN, but in the hybrids only at saddles with a narrow gap. \"HSE06, relaxed\" is no single point, but has each structure converged again in HSE06. At each charge DFT relaxed starting structures about the site, and for a full shell that stayed there a learned potential proposed more. The lowest form at the site was taken, which needn't be the lowest in the cell. Where hops were searched, it then settled, step by step, into any lower minimum that it reaches with its electrons kept, either over less than 0.2 eV or, if that minimum is no hop away, by a way no higher than its lowest hop. Values are for the settled form unless they say otherwise. H was searched throughout one sphere, of radius 3.5 Å about an O, so its forms lie at different places. At +1 it's a hydroxyl. At −1 it was searched as H⁻ on metal, and separately as a hydroxyl beside two electrons that metals trap within 4.2 Å of the H, and a level takes the lower of those in each method unless it says otherwise. That second search mostly began by drawing two metals together as the O between them made way. It had no learned potential, hops or settling, so how fast its form arises is unknown, and charge 0 wasn't started from it. A hop moves an O or H by over 1.5 Å to another site, or changes what an H is bonded to. It keeps any trapped electrons at every minimum and saddle on its way, and in r²SCAN has a barrier back of at least 0.15 eV. Its barrier is r²SCAN's highest saddle over the start, with no zero-point energy or correction for images. Where it has several, those within 0.1 eV of that one were tested too, and some lower ones, as where its prefactor is large. Its rate adds the waiting time over any of them that lengthens the wait by a quarter or more in some method. An untested one may still be the slowest. A rate is along that one way, and counts no time in any minimum but the start. A hop's end may fall further. A single hop may be undone, so these aren't the activation energies of diffusion. Climbing-image nudged elastic bands (NEBs) ran towards the likeliest neighbouring minima. A saddle was sought at each hump, and any that converged was relaxed down both sides, until saddles, or NEBs with no hump, joined the two ends, or a few rounds had run. The lowest hops found are given, with each sort of end in turn. Rates are from harmonic transition-state theory with quantum modes and no thermal expansion, times Skodje and Truhlar's tunnelling factor for a parabolic barrier. A prefactor is one saddle's rate divided by exp(−barrier/kT), so it includes the zero-point energy, which the barrier leaves out. Every method's rate has r²SCAN's prefactor, in which any other mode within 15 cm⁻¹ of zero counts as 15. The modes are the whole cell's, at the lower cutoff. Structures and charges are r²SCAN's. In, Ga and Zn count as bonded to O within 2.65, 2.35 and 2.5 Å, and to H within 2.45, 2.2 and 2.25. A bond to O is broken or made if it passes that by 0.15 Å on both sides. Coordinates are in Å from the O, the vacant site, the H or the middle of two H.", "film's_making": "The film is modelled by 7 cubic, periodic and stoichiometric cells of 162 atoms, with no surface and no hydrogen of their own. A learned potential cooled each from a melt, at 10 K/ps from 1,900 to 700 K, at no pressure. 1 more of this film's cells was dropped for beginning to crystallise. r²SCAN relaxed the cells to zero pressure, though a cube keeps a shear stress of about 1 GPa, and aged them: it put a vacancy (neutral, and +2) or a proton at each O, or a hydride beside each metal atom, relaxed, undid that and relaxed again, and kept any form that was over 0.04 eV lower with no O–O or metal–metal bond. A wider search can still find lower ones. A sputtered or ALD film isn't made so, and its structure may differ.", "known_errors": "At 34 sites r²SCAN's search was repeated with twice the effort and another seed. Of their 50 lowest barriers, 37 stayed within 0.05 eV. The rest moved by a median of 24%, and three several-fold, mostly as the defect began in another form. At the full cutoff and with opposite finite differences, 12 hops' r²SCAN prefactors moved by 0.08 of a decade (root mean square; 20%), but the harmonic approximation itself wasn't tested. Converged again in cells eight times as large, in r²SCAN at the lower cutoff, 61 barriers moved by 0.10 eV (root mean square; 12% of their mean), and most where the defect rearranges the film widely. Nine more had saddles whose filled level lay over r²SCAN's conduction edge or within 0.3 eV of it, and at least four of those ionised. Even with their electrons kept at the defect, the nine fell by 25% on average (17% in HSE06 at those structures), and two by over 75%. At the same structures, 31 r²SCAN barriers differed in VASP by 0.05 eV (root mean square; 6%). Against the RPA at the same structures, 36 barriers of defects with H were on average 12% lower in r²SCAN, and 7 to 8% in HSE06 and DD-PBE0, while HISS's scattered by 12%. For 24 of bare vacancies, the root mean square difference was 5% in HSE06 and DD-PBE0, 10% in r²SCAN and 14% in HISS. ", "lab_check": "We found no measurement of single hops in a film, or of H⁻'s, so only H⁺'s long-range diffusion was tested. For H⁺ in crystalline In₂O₃, HSE06's diffusivity at 450 °C was 6 times the measured one, within our bar of 30 times, but its activation energy was 44% (0.21 eV) too high, which misses our bar of 25%. In amorphous InGaZnO₄, HSE06's diffusivity (a geometric mean of eight cells) was off from four measured ones by a factor of 12 (from the logarithms' root mean square), within the bar of 30, being about 12 times too low at 100 °C and 19 times too high at 400. Its activation energy was 54% (0.44 eV) over the slope through those four, which misses the bar of 25%, and the other methods' were 46 to 68% over. The search was widened after the first comparison, in which HSE06 had a factor of 14 and 61%. The four are from one study, by way of a later paper's figure, of films rich in H whose ratio we took to be 1:1:1, and don't lie on one line: deuterium's slope up to 200 °C is 0.89 eV, and H's from 300 °C is 1.29. In crystalline ZnO, where we set no bar as measured slopes disagree, HSE06's diffusivity at 300 °C was about 85 times two measured ones, which traps may lower. Models of films' anneals and transistors' drift that were built on like calculations have missed their tests against measurements.", "cell": {"atoms": "In30 Ga6 Zn36 O90", "side_Å": 12.75, "film's_density_g/cm³": 6.14}, "site": "cell 4, site 151, an O that was chosen at random, apart from its cell's others", "charges": [{"charge": "+1", "start": {"hydrogen_is": "a hydroxyl", "hydrogen": [{"nearest_O_Å": 0.979, "next_O_Å": 2.02, "between_those_O_Å": 2.98, "nearest_O's_metals": "In at 2.10 Å (4 O), In at 2.26 Å (6 O)", "Bader_charge_e": 0.59}]}, "search": "16 relaxations at neighbouring places, 20 NEBs and 26 saddles", "hops": [{"hop": "the proton moves to another O", "saddles_on_the_way": 2, "H_moves_Å": [3.14], "film's_change": {"furthest_move": "O by 1.02 Å", "move_over_0.5_Å": "1 O", "bonds_made": "1 In–O"}, "saddle": {"its_unstable_mode_moves_most": "H", "hydrogen": [{"nearest_O_Å": 1.188, "next_O_Å": 1.26, "between_those_O_Å": 2.41, "nearest_O's_metals": "In at 2.07 Å (4 O), In at 2.24 Å (6 O), In at 2.42 Å (6 O)", "Bader_charge_e": 0.59}], "atoms_within_3.5_Å_of_the_moving_H_xyz": "H 0.00 0.00 0.00; O -1.05 0.27 -0.49; O 0.97 0.01 0.81; Zn -0.07 -1.63 1.36; In 0.10 2.21 0.39; In -0.93 0.24 -2.55; O 1.01 -0.40 -2.58; O 0.36 -2.87 -0.15; O 1.37 2.16 -1.35; In -2.79 0.39 0.91; O -1.37 1.83 1.91; Zn 1.46 -2.13 -1.58; O -1.86 -0.99 2.21; Zn 2.58 0.56 -1.80; In 3.17 -0.27 0.91", "imaginary_wavenumber_cm⁻¹": 920}, "end": {"hydrogen_is": "a hydroxyl", "hydrogen": [{"nearest_O_Å": 0.972, "next_O_Å": 2.09, "between_those_O_Å": 2.63, "nearest_O's_metals": "Zn at 2.10 Å (4 O), In at 2.23 Å (6 O), In at 2.47 Å (6 O)", "Bader_charge_e": 0.56}]}, "end_over_the_start_eV": {"r²SCAN": -0.1, "HSE06": -0.14, "DD-PBE0": -0.15, "HISS": -0.22, "HSE06, relaxed": -0.14}, "barrier_eV": {"r²SCAN": 0.22, "HSE06": 0.21, "DD-PBE0": 0.21, "HISS": 0.2, "HSE06, relaxed": 0.21}, "barrier's_range_across_methods": {"eV": 0.02, "percent_of_their_mean": 11}, "zero-point_change_eV": -0.1, "other_saddles_that_slow_it": [{"over_r²SCAN's_highest_eV": {"r²SCAN": -0.1, "HSE06": -0.1, "DD-PBE0": -0.11, "HISS": -0.15}, "imaginary_wavenumber_cm⁻¹": 124, "zero-point_change_eV": 0.0, "prefactor_THz": {"100 °C": 4.3, "250 °C": 4.8, "400 °C": 5.1}}], "rates": {"100 °C": {"prefactor_THz": 99.0, "log10_of_the_rate_per_second": {"r²SCAN": 10.7, "HSE06": 10.9, "DD-PBE0": 10.9, "HISS": 11.3, "HSE06, relaxed": 10.8}, "range_in_decades": 0.5, "H's_rate_over_D's": 2.3}, "250 °C": {"prefactor_THz": 36.0, "log10_of_the_rate_per_second": {"r²SCAN": 11.2, "HSE06": 11.3, "DD-PBE0": 11.3, "HISS": 11.6, "HSE06, relaxed": 11.3}, "range_in_decades": 0.4, "H's_rate_over_D's": 1.9}, "400 °C": {"prefactor_THz": 21.0, "log10_of_the_rate_per_second": {"r²SCAN": 11.5}, "H's_rate_over_D's": 1.7}}, "notes": ["No rate is given where the highest saddle counted, with its zero-point energy, is under 2kT, or where it would pass kT/h, as the theory then fails.", "Its rates, and H's over D's (in r²SCAN), count the other saddle given too, while the barrier and the prefactor beside them are those of r²SCAN's highest alone. A height over it is from single points at both saddles, as the search left them, with spin tested only at a narrow gap. Relaxed HSE06 takes HSE06's."]}, {"hop": "the proton moves to another O", "saddles_on_the_way": 1, "H_moves_Å": [1.78], "film's_change": {"furthest_move": "O by 0.90 Å", "move_over_0.5_Å": "2 O and 1 Zn", "bonds_broken": "1 In–O and 1 Zn–O", "bonds_made": "1 In–O and 1 Zn–O"}, "saddle": {"its_unstable_mode_moves_most": "H", "hydrogen": [{"nearest_O_Å": 1.199, "next_O_Å": 1.29, "between_those_O_Å": 2.49, "nearest_O's_metals": "Zn at 1.96 Å (4 O), Zn at 2.04 Å (4 O), In at 2.11 Å (4 O)", "Bader_charge_e": 0.61}], "atoms_within_3.5_Å_of_the_moving_H_xyz": "H 0.00 0.00 0.00; O -0.46 -1.10 0.14; O 0.54 1.15 -0.20; Zn 1.08 -1.90 -0.77; Zn 2.02 0.58 1.28; In -2.28 -0.70 -0.87; O -2.36 1.08 0.22; In -0.66 2.28 1.28; O 0.36 0.96 2.57; O 2.61 -0.98 0.13; O 0.92 -1.05 -2.53; In 1.16 1.91 -2.04; Zn -0.69 -2.50 1.61; O -2.06 0.08 -2.74", "imaginary_wavenumber_cm⁻¹": 977}, "end": {"hydrogen_is": "a hydroxyl", "hydrogen": [{"nearest_O_Å": 1.012, "next_O_Å": 1.61, "between_those_O_Å": 2.61, "nearest_O's_metals": "Zn at 2.04 Å (5 O), Zn at 2.11 Å (4 O), In at 2.22 Å (6 O)", "Bader_charge_e": 0.62}]}, "end_over_the_start_eV": {"r²SCAN": -0.29, "HSE06": -0.4, "DD-PBE0": -0.4, "HISS": -0.51, "HSE06, relaxed": -0.4}, "barrier_eV": {"r²SCAN": 0.37, "HSE06": 0.42, "DD-PBE0": 0.43, "HISS": 0.54, "HSE06, relaxed": 0.43}, "barrier's_range_across_methods": {"eV": 0.17, "percent_of_their_mean": 38}, "zero-point_change_eV": -0.13, "rates": {"100 °C": {"prefactor_THz": 540.0, "log10_of_the_rate_per_second": {"r²SCAN": 9.7, "HSE06": 9.0, "DD-PBE0": 8.9, "HISS": 7.5, "HSE06, relaxed": 9.0}, "range_in_decades": 2.3, "H's_rate_over_D's": 5.1}, "250 °C": {"prefactor_THz": 140.0, "log10_of_the_rate_per_second": {"r²SCAN": 10.6, "HSE06": 10.1, "DD-PBE0": 10.0, "HISS": 9.0, "HSE06, relaxed": 10.0}, "range_in_decades": 1.6, "H's_rate_over_D's": 3.1}, "400 °C": {"prefactor_THz": 68.0, "log10_of_the_rate_per_second": {"r²SCAN": 11.1, "HSE06": 10.7, "DD-PBE0": 10.6, "HISS": 9.8, "HSE06, relaxed": 10.6}, "range_in_decades": 1.3, "H's_rate_over_D's": 2.4}}}, {"hop": "the proton moves to another O", "saddles_on_the_way": 1, "H_moves_Å": [1.68], "film's_change": {"furthest_move": "O by 0.91 Å", "move_over_0.5_Å": "2 O", "bonds_broken": "1 In–O and 1 Zn–O", "bonds_made": "1 In–O and 1 Zn–O"}, "saddle": {"its_unstable_mode_moves_most": "H", "hydrogen": [{"nearest_O_Å": 1.199, "next_O_Å": 1.29, "between_those_O_Å": 2.49, "nearest_O's_metals": "Zn at 1.96 Å (4 O), Zn at 2.04 Å (4 O), In at 2.11 Å (4 O)", "Bader_charge_e": 0.61}], "atoms_within_3.5_Å_of_the_moving_H_xyz": "H 0.00 0.00 0.00; O -0.46 -1.10 0.14; O 0.54 1.15 -0.20; Zn 1.08 -1.90 -0.77; Zn 2.02 0.58 1.28; In -2.28 -0.70 -0.87; O -2.37 1.08 0.21; In -0.66 2.28 1.28; O 0.35 0.96 2.57; O 2.61 -0.98 0.13; O 0.91 -1.05 -2.53; In 1.16 1.91 -2.04; Zn -0.69 -2.49 1.61; O -2.06 0.08 -2.74", "imaginary_wavenumber_cm⁻¹": 976}, "end": {"hydrogen_is": "a hydroxyl", "hydrogen": [{"nearest_O_Å": 1.071, "next_O_Å": 1.45, "between_those_O_Å": 2.51, "nearest_O's_metals": "Zn at 1.98 Å (4 O), Zn at 2.01 Å (4 O), In at 2.13 Å (5 O)", "Bader_charge_e": 0.63}]}, "end_over_the_start_eV": {"r²SCAN": -0.1, "HSE06": -0.18, "DD-PBE0": -0.18, "HISS": -0.25, "HSE06, relaxed": -0.18}, "barrier_eV": {"r²SCAN": 0.37, "HSE06": 0.43, "DD-PBE0": 0.44, "HISS": 0.54, "HSE06, relaxed": 0.42}, "barrier's_range_across_methods": {"eV": 0.17, "percent_of_their_mean": 39}, "zero-point_change_eV": -0.13, "rates": {"100 °C": {"prefactor_THz": 570.0, "log10_of_the_rate_per_second": {"r²SCAN": 9.8, "HSE06": 9.0, "DD-PBE0": 8.9, "HISS": 7.4, "HSE06, relaxed": 9.0}, "range_in_decades": 2.3, "H's_rate_over_D's": 5.0}, "250 °C": {"prefactor_THz": 140.0, "log10_of_the_rate_per_second": {"r²SCAN": 10.6, "HSE06": 10.1, "DD-PBE0": 10.0, "HISS": 8.9, "HSE06, relaxed": 10.1}, "range_in_decades": 1.7, "H's_rate_over_D's": 3.1}, "400 °C": {"prefactor_THz": 72.0, "log10_of_the_rate_per_second": {"r²SCAN": 11.1, "HSE06": 10.7, "DD-PBE0": 10.6, "HISS": 9.8, "HSE06, relaxed": 10.7}, "range_in_decades": 1.3, "H's_rate_over_D's": 2.4}}}]}, {"charge": "−1", "start": {"hydrogen_is": "H on metal", "hydrogen": [{"nearest_O_Å": 2.442, "its_metals": "Zn at 1.86 Å (4 O), In at 1.98 Å (4 O), In at 2.23 Å (6 O)", "Bader_charge_e": -0.48}]}, "search": "43 relaxations at neighbouring places, 24 NEBs and 28 saddles", "ionising": "It can give electrons to the conduction band, as it becomes a hydroxyl. In r²SCAN the lowest such way found has its top 1.24 eV over the start. That is only an upper bound, and has no rate, since the band lies well over its true edge at this k-point.", "hops": [{"hop": "H moves among the metals", "saddles_on_the_way": 1, "H_moves_Å": [2.93], "film's_change": {"furthest_move": "O by 0.64 Å", "move_over_0.5_Å": "2 O and 1 In", "bonds_broken": "1 Zn–O", "bonds_made": "2 In–O"}, "saddle": {"its_unstable_mode_moves_most": "H", "hydrogen": [{"nearest_O_Å": 2.389, "its_metals": "Zn at 1.95 Å (4 O), Zn at 2.02 Å (4 O), Zn at 2.09 Å (4 O)", "Bader_charge_e": -0.47}], "atoms_within_3.5_Å_of_the_moving_H_xyz": "H 0.00 0.00 0.00; Zn 0.95 1.03 -1.36; Zn 1.23 1.06 1.20; Zn -1.26 -0.97 1.35; O 0.09 0.10 2.39; O 2.40 0.25 -0.32; O -0.51 0.21 -2.40; Zn -2.03 0.75 -1.38; O -2.34 -1.05 -0.25; In -1.16 -2.02 -1.63; O 0.81 2.77 0.14; In 2.41 -1.77 0.11; O 1.21 -2.50 -1.47; O -2.87 1.82 -0.07", "imaginary_wavenumber_cm⁻¹": 278}, "end": {"hydrogen_is": "H on metal", "hydrogen": [{"nearest_O_Å": 2.403, "its_metals": "Zn at 1.68 Å (3 O), Zn at 1.92 Å (4 O), Zn at 1.96 Å (4 O)", "Bader_charge_e": -0.42}]}, "end_over_the_start_eV": {"r²SCAN": 0.47, "HSE06": 0.56, "DD-PBE0": 0.56, "HISS": 0.63, "HSE06, relaxed": 0.56}, "barrier_eV": {"r²SCAN": 0.83, "HSE06": 0.87, "DD-PBE0": 0.88, "HISS": 1.0, "HSE06, relaxed": 0.88}, "barrier's_range_across_methods": {"eV": 0.17, "percent_of_their_mean": 19}, "zero-point_change_eV": -0.08, "rates": {"100 °C": {"prefactor_THz": 220.0, "log10_of_the_rate_per_second": {"r²SCAN": 3.1, "HSE06": 2.6, "DD-PBE0": 2.5, "HISS": 0.9, "HSE06, relaxed": 2.5}, "range_in_decades": 2.3, "H's_rate_over_D's": 1.5}, "250 °C": {"prefactor_THz": 150.0, "log10_of_the_rate_per_second": {"r²SCAN": 6.2, "HSE06": 5.8, "DD-PBE0": 5.7, "HISS": 4.6, "HSE06, relaxed": 5.7}, "range_in_decades": 1.6, "H's_rate_over_D's": 1.4}, "400 °C": {"prefactor_THz": 130.0, "log10_of_the_rate_per_second": {"r²SCAN": 7.9, "HSE06": 7.6, "DD-PBE0": 7.6, "HISS": 6.6, "HSE06, relaxed": 7.5}, "range_in_decades": 1.3, "H's_rate_over_D's": 1.3}}}, {"hop": "from H on metal to a hydroxyl", "saddles_on_the_way": 1, "H_moves_Å": [1.98], "film's_change": {"furthest_move": "O by 0.55 Å", "move_over_0.5_Å": "1 O", "bonds_broken": "1 In–O"}, "saddle": {"its_unstable_mode_moves_most": "H", "hydrogen": [{"nearest_O_Å": 1.484, "its_metals": "In at 1.72 Å (3 O)", "Bader_charge_e": -0.06}], "atoms_within_3.5_Å_of_the_moving_H_xyz": "H 0.00 0.00 0.00; O -0.43 -0.48 -1.34; In 1.25 0.61 1.02; Ga -0.71 -2.18 -0.63; In -2.48 0.20 -1.12; O -2.25 -1.57 0.19; Zn 0.57 0.32 -2.68; O 0.67 -2.80 0.33; O 1.13 2.70 0.50; O 3.23 0.00 0.77; O 1.10 0.64 3.07", "imaginary_wavenumber_cm⁻¹": 673}, "end": {"hydrogen_is": "a hydroxyl", "hydrogen": [{"nearest_O_Å": 1.012, "next_O_Å": 2.8, "between_those_O_Å": 2.62, "nearest_O's_metals": "Zn at 1.91 Å (4 O), Ga at 1.94 Å (4 O), In at 2.29 Å (5 O)", "Bader_charge_e": 0.43}], "trapped_electrons": {"of_the_highest_filled_level": "In with 3 O has 21% (and gains 0.76 e)"}}, "end_over_the_start_eV": {"r²SCAN": 0.92, "HSE06": 0.88, "DD-PBE0": 0.91, "HISS": 1.02, "HSE06, relaxed": 0.87}, "barrier_eV": {"r²SCAN": 1.31, "HSE06": 1.24, "DD-PBE0": 1.24, "HISS": 1.25, "HSE06, relaxed": 1.24}, "barrier's_range_across_methods": {"eV": 0.07, "percent_of_their_mean": 5}, "zero-point_change_eV": 0.0, "rates": {"100 °C": {"prefactor_THz": 17.0, "log10_of_the_rate_per_second": {"HSE06": -3.5, "DD-PBE0": -3.5, "HISS": -3.7, "HSE06, relaxed": -3.5}, "range_in_decades": 0.2, "H's_rate_over_D's": 1.7}, "250 °C": {"prefactor_THz": 17.0, "log10_of_the_rate_per_second": {"HSE06": 1.3, "DD-PBE0": 1.3, "HISS": 1.1, "HSE06, relaxed": 1.3}, "range_in_decades": 0.2, "H's_rate_over_D's": 1.5}, "400 °C": {"prefactor_THz": 17.0, "log10_of_the_rate_per_second": {"HSE06": 4.0, "DD-PBE0": 3.9, "HISS": 3.8, "HSE06, relaxed": 3.9}, "range_in_decades": 0.1, "H's_rate_over_D's": 1.4}}, "notes": ["At the saddle, in r²SCAN, the highest filled level lies over the conduction edge or within 0.3 eV of it, so in a larger cell the band may take its electrons.", "At the end, in r²SCAN, HSE06, HISS and relaxed HSE06, the highest filled level lies over the conduction edge or within 0.3 eV of it, so in a larger cell the band may take its electrons."]}], "notes": ["It also shifts to and from a neighbouring place, over less than 0.2 eV and with too low a barrier back to count as a hop."]}], "note_on_the_runs": "A run of rough relaxations has up to four, with the time of all and the steps of the longest.", "run_times": ["rough r²SCAN relaxations of a search, in our DFT code, 16 runs (163 atoms): 80 to 331 s each on 8 vCPUs (AMD EPYC, Intel Xeon).", "rough r²SCAN bands, with their saddles and descents, in our DFT code, 44 runs (163 atoms): 60 to 2,731 s each on 8 vCPUs (AMD EPYC, Intel Xeon).", "r²SCAN saddle search and single point, in our DFT code, 6 runs (163 atoms): 191 to 351 s each on 8 vCPUs (AMD EPYC, Intel Xeon).", "single points in HSE06, DD-PBE0, HISS, with the search for lower states, in our DFT code, 10 runs (163 atoms): 36 to 88 s each on one H200.", "HSE06 saddle search and single point, in our DFT code, 5 runs (163 atoms): 25 to 27 s each on one H200.", "r²SCAN relaxation and single point, in our DFT code, 5 runs (163 atoms): 141 to 183 s each on 8 vCPUs (AMD EPYC).", "HSE06 relaxation and single point, in our DFT code, 5 runs (163 atoms): 19 to 20 s each on one H200.", "the whole cell's rough r²SCAN force constants, by finite differences, in our DFT code, 7 runs (163 atoms): 156 to 170 s each on one H200.", "the whole cell's rough r²SCAN force constants, by finite differences, in our DFT code (163 atoms): 191 s on one H100.", "single points in r²SCAN, HSE06, DD-PBE0, HISS, with the search for lower states, in our DFT code, 2 runs (163 atoms): 40 to 42 s each on one H100."]}